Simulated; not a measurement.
{"defect": "Ge in place of Si", "place": "2.0 Å into the amorphous SiO₂ from interface 1, strained Si₀.₇₅Ge₀.₂₅(110) under SiO₂", "stack": "SiO₂ on strained Si₀.₇₅Ge₀.₂₅(110)", "series": ["Ge on the Si site of amorphous SiO₂ in a stack of SiO₂ on strained Si₀.₇₅Ge₀.₂₅(110), by its depth at interface 1, strained Si₀.₇₅Ge₀.₂₅(110) under SiO₂"], "model": "The clean cell has 231 atoms and is 10.9 × 11.5 Å in the plane. It repeats 19 Å of Si₀.₇₅Ge₀.₂₅ and 12 Å of amorphous SiO₂, with no vacuum. In the plane the Si₀.₇₅Ge₀.₂₅ has r²SCAN's lattice constant of Si (a = 5.444 Å). The alloy has its share of Ge in each plane, at random, but its atoms that bond to the film's anions are all Si, and so are those that bear H. Its band edges are those of a 16-atom cell, which in r²SCAN lay within 0.06 eV (about 10% of the gap) of the mean of six random 64-atom ones. The film is one small, fully bonded network of about 2.3 g/cm³, which stands in for the glass. The channel's atoms with one, two and three bonds to O number 10, 1 and 0 at interface 1, and 10, 0 and 0 at interface 2. The cell has the bonds of a model of SiO₂ on Si(110). That is one of 48 networks that were annealed by switching bonds under a model of springs, with six H atoms on chosen sorts of site. The learned potential PET-MAD relaxed the lowest, and r²SCAN chose among eight for a low energy, a clean gap, a small field in the channel and a usual density. The cell was aged until 47 anneals and pushes with PET-MAD proposed nothing that r²SCAN put 0.01 eV lower. r²SCAN then relaxed its atoms and its period. A real interface has many local structures, and this is only one.", "method": "Plane-wave PAW DFT in our DFT code, with waves that fade out about a cutoff of 510 eV and end at 561, the one k-point (¼, ¼, ¼) and 0.01 eV of Gaussian smearing. The meta-GGA r²SCAN and the screened hybrid HSE06 each relaxed all the atoms, at a fixed lattice. The learned potential PET-MAD, which knows no charge, relaxed 81 starts near this site and proposed 14 forms. Rough neutral single points, and then the relaxed states' orbitals, suggested which charges could be stable with the Fermi level between about -1.6 and 2.5 eV on HSE06's scale below. No charge past ±4 was tried, nor past ±2 in a cell that differs from the clean one only by an O atom or an added H. r²SCAN relaxed the likeliest forms, and some that were built by rule, with the charge 0, −1 or −2. In each charge that it held, it also relaxed any new form among the lowest two that another learned potential found from those forms and 32 or more distortions. That search had two rounds, whose starts and forms are counted together, repeats included. The second had more and other distortions, and handed up to twice as many forms to r²SCAN. HSE06 relaxed the lowest of them and further starts, with the charge 0. Each charge's lowest state was then solved again, in every functional, with a free spin and a search for lower electronic states. A charge counts only if it stays at the defect. Its periodic images are removed by this study's own solution of Komsa and Pasquarello's model, with a Gaussian charge and a fitted dipole between layers of calculated permittivity, lined up at the far atoms. As a check, HSE06 relaxed each state again in a cell of twice the area, without that search. A layer's band edges are calculated apart, in the same functional on a k-mesh, and lined up by the potential at its inner atoms. They are the bulk material's, and lack a thin layer's confinement, though a monolayer's are those of the lone sheet. A crystal's have r²SCAN's shift from spin–orbit coupling, which nothing else has, and a glass's lie in the tails of its bands. No energy has vibrations or temperature.", "known_errors": "Against 10 measured levels of dangling bonds at Si and SiC under SiO₂, HSE06 was 0.58 eV off on average (28% of the gap). That failed our check, as it did no better between like cases than predicting no change. On Si its +1/0 levels were on average 0.31 eV too low (28%), and its 0/−1 levels 0.13 eV too high (12%). On SiC those of a C adatom over a second-layer C, which may not be the measured centre, were 2.01 eV too high (62%). Against 46 measured levels of main-group defects in bulk crystals, placed in the middle of such stacks' channels, HSE06 gave a value for 43, and was 0.13 eV off on average (7% of the gap). That missed our marks, but beat predicting no change between like cases. Against 24 measured levels of transition metals placed likewise, HSE06 was 0.18 eV off on average (13% of the gap). That passed our check. Against 9 measured levels in insulators, which are less surely assigned, HSE06 gave a value for 7, and was 0.54 eV off on average (8% of the insulator's calculated gap), mostly too low. That missed our marks, but beat predicting no change between like cases. Against 36 measured valence offsets at insulators, HSE06 was 0.73 eV off on average (36% of their size), mostly too low. That missed our marks, but beat predicting no change between like cases. HSE06's isotropic hyperfine couplings were a median of 22% from 9 measured ones. That missed our marks, but beat predicting no change between like cases. A 4×4 k-mesh moved r²SCAN's formation energies of seven defects by up to 0.03 eV (about 1%) in a stack on Si that is 12 Å wide, and a Si vacancy's by 0.18 eV (about 5%) in one of 11 Å. The search for forms had one round unless the method says two, and it can miss a lower one, above all in a glass. After one round, a harder search put some charge over 0.1 eV lower in r²SCAN in 18 of 70 random defects, by 0.55 eV on average (19% of those formation energies) and up to 1.3. After two, a third round did so in 8 of 50 others, by 0.47 eV on average (23% of those formation energies) and up to 1.0. A state with fewer than two unpaired electrons had our DFT code's light search for lower electronic states, and its standard one lowered none of 180 such states. In 139 defects, VASP's r²SCAN levels on the same structures differed by 0.02 eV on average (0.8% of the first layer's HSE06 gap).", "notes": ["Other charges were tried only in r²SCAN, which gave none that HSE06 took up. This cell can't show a shallow level.", "The defect may have further levels in its own layer's wider gap, since a charge whose orbital lies in the bands of Si₀.₇₅Ge₀.₂₅ can't be kept on it here."], "conventions": "Edges, levels and orbitals count from each functional's own valence edge of Si₀.₇₅Ge₀.₂₅, where that layer comes nearest to the defect. A formation energy has the Fermi level there, and exchanges atoms with Ge and Si. A solid element has its r²SCAN structure, a dense k-mesh, and no spin unless it's Cr, Mn, Fe, Co or Ni. Atoms keep their numbers in the clean stack. The near atoms' places count from the defect's centre, with z across the layers. Each is at its periodic image nearest that, so a bond may cross the cell's edge. An IAO charge is an atom's charge in our DFT code's intrinsic atomic orbitals.", "the_site_in_the_clean_stack_in_HSE06": {"atoms": [{"atom": "Si142", "bonds_angstrom": ["O 1.612", "O 1.616", "O 1.625", "O 1.631"], "bond_angles_degrees": [104.6, 106.7, 107.2, 112.4, 112.9, 113.1], "iao_charge": 1.82}]}, "band_edges_eV": {"HSE06": {"Si₀.₇₅Ge₀.₂₅": {"valence": 0.0, "conduction": 0.9}, "amorphous SiO₂": {"valence": -3.81, "conduction": 3.66}}, "HISS": {"Si₀.₇₅Ge₀.₂₅": {"valence": 0.0, "conduction": 1.16}, "amorphous SiO₂": {"valence": -4.32, "conduction": 4.22}}, "TASK": {"Si₀.₇₅Ge₀.₂₅": {"valence": 0.0, "conduction": 0.82}, "amorphous SiO₂": {"valence": -3.56, "conduction": 4.93}}, "r²SCAN": {"Si₀.₇₅Ge₀.₂₅": {"valence": 0.0, "conduction": 0.55}, "amorphous SiO₂": {"valence": -3.21, "conduction": 3.16}}, "G₀W₀ from HSE06, in the bulk crystal, on HSE06's scale, with no like correction to the defect's levels": {"known_error": "G₀W₀'s edges aren't shown to be better than the hybrids'. It has no vertex terms or vibrations, its gap of Si is 1.41 eV, or 26% over the 1.12 measured at room temperature, and a start from r²SCAN made seven crystals' gaps 6 to 15% narrower.", "Si₀.₇₅Ge₀.₂₅": {"valence": -0.55, "conduction": 0.61}}}, "lowest held charges as the Fermi level rises through the gap of Si₀.₇₅Ge₀.₂₅": {"HSE06": ["0"], "HISS": ["0"], "TASK": ["0"], "r²SCAN": ["0"]}, "charge_states": [{"charge": "0", "formation_energy_eV": {"HSE06": 3.52, "HISS": 3.7, "r²SCAN": 3.55}, "in_HSE06": {"net_spin_moment_mu_B": 0, "atoms": [{"atom": "Ge232", "bonds_angstrom": {"O171": 1.767, "O207": 1.773, "O175": 1.797, "Si116": 2.463}, "bond_angles_degrees": [99.6, 102.6, 103.0, 103.1, 106.2, 137.8], "iao_charge": 1.22}, {"atom": "Si108", "bonds_angstrom": {"O176": 1.653, "Si107": 2.311, "Si96": 2.355, "Ge106": 2.371}, "bond_angles_degrees": [100.7, 105.7, 107.0, 108.8, 115.7, 119.3], "iao_charge": 0.58, "iao_charge_in_the_clean_stack": -0.03}, {"atom": "Si116", "bonds_angstrom": {"O176": 1.63, "Si114": 2.334, "Si115": 2.397, "Ge232": 2.463}, "bond_angles_degrees": [101.9, 102.1, 107.4, 112.2, 113.0, 119.7], "iao_charge": 0.51, "iao_charge_in_the_clean_stack": 0.51}], "new_bonds_angstrom": {"Si108–O176": 1.65, "Si116–Ge232": 2.46, "O171–Ge232": 1.77, "O175–Ge232": 1.8, "O207–Ge232": 1.77}, "broken_bonds_angstrom": {"Si108–Si116": 3.18}, "largest_move_of_a_host_atom_angstrom": {"within 5 Å": 2.11, "beyond": 0.32}, "included_correction_for_periodic_images_eV": -0.01, "near_atoms_angstrom": {"Ge232": [0.0, 0.0, 0.0], "O171": [-1.52, 0.19, 0.88], "O207": [0.71, 1.62, 0.08], "O175": [0.91, -1.01, 1.18], "Si116": [-0.75, -0.16, -2.34], "Si150": [-1.57, 0.26, 2.49], "O210": [-0.19, 0.87, 3.09], "Si130": [2.07, -0.86, 2.32], "Si155": [1.56, 2.74, -0.71], "O176": [0.48, -0.02, -3.39], "O163": [2.38, 0.73, 2.45], "O193": [2.66, 1.98, -1.62], "Si115": [-1.92, 1.91, -2.64], "O165": [-1.83, -1.23, 3.1], "Si139": [1.24, 1.61, 3.22], "O227": [-2.8, 2.35, -1.33], "O226": [-2.8, -2.31, -1.5], "Si114": [-1.84, -2.18, -2.81], "Si108": [1.09, -0.08, -4.93], "Si107": [2.34, 1.86, -4.98], "Ge106": [2.32, -2.11, -5.04], "Si96": [-0.39, -0.07, -6.76]}}, "change of HSE06's formation energy in a cell of twice the area, eV": 0.0, "higher_forms_without_the_electronic_search": {"r²SCAN": [{"eV_higher": 0.21, "net_spin_moment_mu_B": 0, "new_bonds_angstrom": {"O171–Ge232": 1.75, "O175–Ge232": 1.75, "O176–Ge232": 1.73, "O207–Ge232": 1.74}}, {"eV_higher": 0.58, "net_spin_moment_mu_B": 0, "new_bonds_angstrom": {"Si108–O176": 1.65, "Si116–O171": 1.63, "Si150–Ge232": 2.34, "O171–Ge232": 1.74, "O175–Ge232": 1.79, "O207–Ge232": 1.76}, "broken_bonds_angstrom": {"Si108–Si116": 3.15, "Si150–O171": 3.78}}, {"eV_higher": 0.62, "net_spin_moment_mu_B": 0, "new_bonds_angstrom": {"Si108–O176": 1.66, "Si115–O171": 1.63, "Si116–O171": 1.62, "Si116–Ge232": 2.53, "Si130–Ge232": 2.66, "Si150–O175": 1.6, "O175–Ge232": 1.8, "O207–Ge232": 1.82}, "broken_bonds_angstrom": {"Si108–Si116": 3.19, "Si115–Si116": 3.08, "Si130–O175": 3.63, "Si150–O171": 4.5}}]}}], "to_add_to_HSE06's_formation_energies_eV": {"with Si from amorphous SiO₂ that is in equilibrium with the element O": -8.58}, "charges_tried_and_not_held": {"r²SCAN": {"−1": "an electron lay in the stack's own empty states, wholly or in part", "−2": "an electron lay in the stack's own empty states, wholly or in part"}}, "agreement_of_the_functionals": {"formation_energies_of_one_sign": "1 of 1"}, "run_times": ["r²SCAN relaxation in our DFT code, 5 runs (231 atoms): 51 to 682 s each on 16 vCPUs (AMD EPYC, Intel Xeon).", "search of the defect's forms with the learned potential PET-MAD, 2 runs (231 atoms): 164 to 484 s each on 16 vCPUs (AMD EPYC, Intel Xeon).", "r²SCAN single point with a search for lower states in our DFT code (231 atoms): 155 s on 16 vCPUs (AMD EPYC).", "r²SCAN rough single points on the proposed forms in our DFT code, 5 runs (231 atoms): 30 to 108 s each on 16 vCPUs (AMD EPYC 9755, Intel Xeon, Intel Xeon 6975P-C).", "relaxations with a learned potential, and not DFT, 2 runs (231 atoms): 3 to 6 s each on one shared H100.", "r²SCAN relaxation in our DFT code, 8 runs (231 atoms): 11 to 19 s each on one H100.", "r²SCAN single point with a search for lower states in our DFT code (231 atoms): 12 s on one H100.", "HSE06 relaxation in our DFT code (231 atoms): 279 s on 16 vCPUs (AMD EPYC).", "HSE06 single point with a search for lower states in our DFT code (231 atoms): 31 s on one H200.", "HSE06 relaxation in our DFT code, 2 runs (231 to 462 atoms): 15 to 34 s each on one H100.", "HSE06 single point with a search for lower states in our DFT code (231 atoms): 34 s on one H100.", "HISS single point with a search for lower states in our DFT code (231 atoms): 47 s on one H100.", "HISS single point with a search for lower states in our DFT code (231 atoms): 48 s on one H200.", "TASK single point with a search for lower states in our DFT code (231 atoms): 12 s on one H100.", "TASK single point with a search for lower states in our DFT code (231 atoms): 124 s on 16 vCPUs (AMD EPYC).", "HSE06 relaxation in our DFT code (462 atoms): 39 s on one H200."]}